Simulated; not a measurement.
{"formula": "Y6Si2TeS3", "space_group": "C2/m", "property": "plasma frequency and Fermi velocity", "method": {"name": "r²SCAN", "program": "The DFT code and BoltzTraP2 26.3.1", "known_error": "In our tests on 28 metals, its plasma frequencies missed the measured ones by 13% in the median and were mostly too high, most of all in the magnets Fe and FeSn, at 1.7 and 2.6 times the measured."}, "notes": ["BoltzTraP2 interpolated the bands from 614 irreducible k-points. The sums over the Fermi surface are at 300 K, without spin–orbit coupling. The plasma frequency is Drude's, unscreened. All electrons are taken to have one mean free path λ, which isn't calculated. Correlations that make electrons heavier are left out."], "values": {"plasma_frequency_eV": 3.49, "rms_fermi_velocity_1e5_m_per_s": 6.45, "resistivity_times_mean_free_path_1e-16_ohm_m2": 26.8, "lowest_plasma_frequency_eV": 2.79, "highest_plasma_frequency_eV": 3.87, "resistivity_times_mean_free_path_along_best_axis_1e-16_ohm_m2": 21.0, "resistivity_times_mean_free_path_along_worst_axis_1e-16_ohm_m2": 40.2}, "structure": {"cell": {"a": 17.699, "b": 4.069, "c": 8.197, "beta": 102.5}, "sites": [["Y", "4i", 0.1682, 0, 0.582], ["Y", "4i", 0.1749, 0, 0.0997], ["Y", "4i", 0.4952, 0, 0.7235], ["Si", "4i", 0.3331, 0, 0.6648], ["Te", "2a", 0, 0, 0], ["S", "2c", 0, 0, 0.5], ["S", "4i", 0.3366, 0, 0.1635]], "relaxed_in": "r²SCAN", "starting_structure": "a calculated one from the Alexandria database"}, "ground_state": {"method": "r²SCAN", "program": "dft", "energy_above_hull_meV_per_atom": 57, "magnetic_order": "none"}, "notes_on_the_results": {"notes": ["The plasma frequency is 3.87 eV along b, 3.72 at 4° from a and 2.79 at 4° from the normal to the ab plane, with a root mean square of 3.49. On their own k-mesh, these sums have 0.27 states per eV and atom at the Fermi level.", "The resistivity times λ is 21.0 × 10⁻¹⁶ Ω m² along b, 25.3 at 6° from the normal to the bc plane and 40.2 at 6° from c, with a harmonic mean of 26.8."]}, "run_times": {"this_property": ["r²SCAN single point with band energies, 5 runs (12 atoms, 160 k-points): from 13 s (bands at 82 k-points) to 29 s (bands at 614 k-points) on 16 vCPUs (AMD EPYC), summing to 91 s.", "BoltzTraP2, band interpolation and Boltzmann transport, 3 runs (12 atoms, 3 bands): from 3 s (205 irreducible k-points) to 4 s (614 irreducible k-points) on 4 vCPUs (AMD EPYC), summing to 11 s.", "Together these used 25 vCPU-minutes."]}}